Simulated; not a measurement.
{"title": "SiH₂CH₃* + H* → SiH₂* + CH₄(g), at the two atoms of one dimer (Ge–SiH₂CH₃ and Ge–H) on otherwise H-covered Si(001)-2×1", "sort": "elimination from an adsorbed fragment", "process": "epitaxy on Si from the vapour, or its doping, pretreatment or contamination", "equation": "SiH₂CH₃* + H* → SiH₂* + CH₄(g)", "surface": "H-covered Si(001)-2×1: rows of dimers, eight to a cell. Each dangling bond bears H, except at the reacting site. The site is the two atoms of one dimer (Ge and Ge), of which the first bears SiH₂CH₃ and the second H. In the equation, * marks a group on the surface.", "series": [{"series": "elimination from an adsorbed fragment, as the reaction changes (crystal: Si; face: (001)-2×1; cover of the other sites: H; site: the two atoms of one dimer; site's atoms: Ge and Ge)", "what_changes": "the reaction", "here": "SiH₂CH₃* + H* → SiH₂* + CH₄(g), at the two atoms of one dimer (Ge–SiH₂CH₃ and Ge–H)"}, {"series": "elimination from an adsorbed fragment, as the site's atoms change (reaction: SiH₂CH₃* + H* → SiH₂* + CH₄(g); crystal: Si; face: (001)-2×1; cover of the other sites: H; site: the two atoms of one dimer)", "what_changes": "the site's atoms", "here": "at the two atoms of one dimer (Ge–SiH₂CH₃ and Ge–H)"}, {"series": "elimination from an adsorbed fragment, as the face changes (reaction: SiH₂CH₃* + H* → SiH₂* + CH₄(g); crystal: Si; cover of the other sites: H; site's atoms: Ge and Ge)", "what_changes": "the face", "here": "(001)-2×1, at the two atoms of one dimer (Ge–SiH₂CH₃ and Ge–H)"}, {"series": "elimination from an adsorbed fragment, as the site changes (reaction: SiH₂CH₃* + H* → SiH₂* + CH₄(g); crystal: Si; face: (001)-2×1; cover of the other sites: H; site's atoms: Ge and Ge)", "what_changes": "the site", "here": "at the two atoms of one dimer (Ge–SiH₂CH₃ and Ge–H)"}], "method": {"slab": "The slab has 7 atomic layers, and was built at the bulk's r²SCAN+rVV10 lattice constants. Its lowest two layers are held, as is the underside's ending of H. The top's reconstruction and cover were chosen, and weren't tested against others. For this record DFT relaxed all but the 64 held atoms of the slab's 166 (Ge₂Si₁₁₁CH₅₂), in a periodic cell of 15.37 by 15.37 Å at 90° (2.36 nm²) that is 27.5 Å high.", "dft": "Plane-wave PAW DFT in our DFT code, with a cutoff of 510 eV (around which the plane waves fade out), the single k-point (0.25, 0.25), Gaussian smearing of 0.02 eV and a dipole correction. Each gas is one molecule in a box, at the same cutoff. Structures were converged on r²SCAN+rVV10's own forces, to 0.03 eV/Å unless a doubt says otherwise, by our optimiser, in which a learned potential only chooses the next point. Each energy is then a single point with a search for lower electronic states, magnetic ones included. The values in HSE06-D3(BJ), rev-vdW-DF2, RPBE and ωB97M-V are such single points on r²SCAN+rVV10's structures, and not those methods' own minima or saddles. RPBE has no dispersion term, so can put a state that dispersion binds, as it does a large adsorbed molecule, far too high.", "search": "Paths were searched with the potential PET-MAD (PET-MAD-S 1.6, learned from r²SCAN without spin), with D3(BJ) added. From 2 choices of reacting atoms it relaxed 110 poses with the bonds half made, tried to climb from 6 of them to saddles, and drove the bonds from 10 other starts, and found 8 paths, repeats included. The choices were of these sorts: the group's CH₃ leaves with the other site's H; the group's CH₃ leaves with the other site's H, and its Si atom bonds to that site. 2 of the lowest paths were then tried in DFT. The record gives one that runs downhill from the gas if there is one, and otherwise the lowest, preferring those without side reactions. Each saddle has a negative curvature in DFT, and was followed down on both sides. A lower path, or another reaction altogether, may exist.", "clusters": "A value “on a cluster” is the slab's in ωB97M-V, plus the named method's less ωB97M-V's on CH20Ge2Si8, which is cut from each structure around the reacting atoms, with H on its 12 cut bonds. A gas is its own cluster. Those runs are our DFT code's, all-electron and scalar-relativistic, with the functionals in x2c-TZVPPall with added diffuse functions, and with no counterpoise correction. CCSD(T) is on restricted Hartree–Fock orbitals, with a frozen core and frozen natural orbitals, in x2c-TZVPPall, and MP2 adds the step to x2c-QZVPPall with diffuse functions, without extrapolating. Whatever the cluster leaves out, such as most of a molecule's binding by dispersion, stays the hybrid's. As a test of the cut, the change from r²SCAN+rVV10 to ωB97M-V in the barrier differs by 0.00 eV between cluster and slab, or 0% of that value.", "zero_point_terms": "They are harmonic, from the vibrations of 12 atoms at and around the reacting bonds, with all the others held. Each is for r²SCAN+rVV10's own states, and needn't suit a method whose value is between others. "}, "known_errors": ["This sort of step hasn't been checked against measurements. Where 17 of our saddles' energies from the gas were set against experiments, mostly for small molecules on silicon and metals, r²SCAN+rVV10 was off by 0.38 eV on average (70% of their mean size), and too low in 16. On the same structures the error was 0.30 eV (55%) in rev-vdW-DF2, 0.28 eV (51%) in RPBE.", "In 94 random steps of this kind, a second search with two to four times the tries found a path more than 0.1 eV lower, or one with no barrier, in 6, where barriers averaged 1.0 eV. Six slower ones hadn't ended, and neither search can find a mechanism that wasn't among its routes.", "On our structures, mostly of non-metals, VASP's single points repeated 133 of r²SCAN+rVV10's barriers to 0.008 eV on average (1% of their mean size), and 159 reaction energies to 0.012 eV (1%). A finer k-mesh moved such values by under 0.01 eV on average (under 1%), and by 0.17 eV at most.", "Energies are electronic ones, extrapolated to no smearing, with no zero-point, thermal or entropy terms and no spin–orbit coupling. They hold for this slab and coverage, and the slab's size wasn't varied for this case."], "doubts": ["Some of these results are doubtful; see the notes after them."], "reacting_bonds": {"site_and_mechanism": "the group's CH₃ leaves with the other site's H", "bonds_to_form": ["C161–H159"], "bonds_to_break": ["Si160–C161", "Ge12–H159"]}, "outcome": "One saddle was found on the path.", "values": [{"quantity": "barrier", "definition": "The energy of the saddle less that of the surface before the step.", "eV": {"r²SCAN+rVV10": 2.55, "CCSD(T) on a cluster": 2.78, "HSE06-D3(BJ)": 2.54, "rev-vdW-DF2": 2.36, "RPBE": 2.47, "ωB97M-V": 2.79}, "agreement": "The slab's 4 methods with dispersion span 0.43 eV, or 17% of r²SCAN+rVV10's value.", "zero_point_term_to_add_eV": {"r²SCAN+rVV10": -0.07}}, {"quantity": "reverse barrier", "definition": "The energy of the saddle less that of the path's end.", "eV": {"r²SCAN+rVV10": 0.83, "CCSD(T) on a cluster": 0.97, "HSE06-D3(BJ)": 0.91, "rev-vdW-DF2": 0.94, "RPBE": 0.93, "ωB97M-V": 0.96}, "agreement": "The slab's 4 methods with dispersion span 0.13 eV, or 16% of r²SCAN+rVV10's value.", "zero_point_term_to_add_eV": {"r²SCAN+rVV10": -0.09}}, {"quantity": "reaction energy", "definition": "The energy of the products apart less that of the surface before the step. It's negative where the step releases energy. The surface after was relaxed from this path's end, and may not be in its lowest form.", "eV": {"r²SCAN+rVV10": 1.83, "CCSD(T) on a cluster": 1.93, "HSE06-D3(BJ)": 1.77, "rev-vdW-DF2": 1.52, "RPBE": 1.46, "ωB97M-V": 1.97}, "agreement": "The slab's 4 methods with dispersion agree on the sign, and span 0.45 eV, or 25% of r²SCAN+rVV10's value. RPBE, without dispersion, has the same sign as r²SCAN+rVV10.", "zero_point_term_to_add_eV": {"r²SCAN+rVV10": 0.0}}, {"quantity": "reaction energy to the lowest product found", "definition": "The same equation's energy, to the lowest product of a separate search over sites and conformers, which a learned potential proposed and DFT relaxed. No path to that product was calculated. This case's series take this value. Its route or site, before it relaxed: the group's CH₃ leaves with the other site's H, and its Si atom bonds to that site. In it Ge12 is bonded to Si160, Si24, Si28 and Ge11; Si160 is bonded to H165, H166, Ge11 and Ge12.", "eV": {"r²SCAN+rVV10": 0.95, "HSE06-D3(BJ)": 1.02, "rev-vdW-DF2": 0.86, "RPBE": 0.65, "ωB97M-V": 1.15}, "agreement": "The slab's 4 methods with dispersion agree on the sign, and span 0.29 eV, or 31% of r²SCAN+rVV10's value. RPBE, without dispersion, has the same sign as r²SCAN+rVV10."}, {"quantity": "reaction energy before anything leaves", "definition": "The energy of the path's end less that of the surface before the step.", "eV": {"r²SCAN+rVV10": 1.72, "CCSD(T) on a cluster": 1.81, "HSE06-D3(BJ)": 1.63, "rev-vdW-DF2": 1.42, "RPBE": 1.54, "ωB97M-V": 1.82}, "agreement": "The slab's 4 methods with dispersion agree on the sign, and span 0.40 eV, or 23% of r²SCAN+rVV10's value. RPBE, without dispersion, has the same sign as r²SCAN+rVV10.", "zero_point_term_to_add_eV": {"r²SCAN+rVV10": 0.03}}, {"quantity": "desorption energy of what leaves", "definition": "The energy of the products apart less that of the path's end. It includes the surface's relaxation afterwards, and no barrier to it was searched for.", "eV": {"r²SCAN+rVV10": 0.11, "CCSD(T) on a cluster": 0.13, "HSE06-D3(BJ)": 0.14, "rev-vdW-DF2": 0.1, "RPBE": -0.08, "ωB97M-V": 0.14}, "agreement": "The slab's 4 methods with dispersion agree on the sign, and span 0.04 eV, or 36% of r²SCAN+rVV10's value. RPBE, without dispersion, has the opposite sign to r²SCAN+rVV10.", "zero_point_term_to_add_eV": {"r²SCAN+rVV10": -0.03}}], "rate_constants": {"about": "log₁₀ of rates in s⁻¹ over one saddle at one site, by harmonic transition-state theory. Each takes its method's energies, and r²SCAN+rVV10's quantum vibrations of the atoms that the zero-point terms cover, with those under 50 cm⁻¹ raised to that. The spread is that of the methods with dispersion. It isn't the whole error, since tunnelling, other paths, anharmonic motion and the other atoms' entropy are left out. None is given where a barrier is too low for the theory, or from a molecule that the method binds by under 3kT. They haven't been checked against measurements, and aren't rates of growth or etching.", "tables": [{"of": "From the surface before the step over the saddle.", "rates": [{"celsius": 400, "log10_per_second": {"r²SCAN+rVV10": -5.9, "CCSD(T) on a cluster": -7.7, "HSE06-D3(BJ)": -5.8, "rev-vdW-DF2": -4.5, "RPBE": -5.3, "ωB97M-V": -7.7}, "spread_in_decades": 3.2}, {"celsius": 600, "log10_per_second": {"r²SCAN+rVV10": -1.6, "CCSD(T) on a cluster": -3.0, "HSE06-D3(BJ)": -1.6, "rev-vdW-DF2": -0.5, "RPBE": -1.2, "ωB97M-V": -3.0}, "spread_in_decades": 2.5}, {"celsius": 800, "log10_per_second": {"r²SCAN+rVV10": 1.1, "CCSD(T) on a cluster": 0.0, "HSE06-D3(BJ)": 1.1, "rev-vdW-DF2": 2.0, "RPBE": 1.5, "ωB97M-V": -0.1}, "spread_in_decades": 2.1}, {"celsius": 1000, "log10_per_second": {"r²SCAN+rVV10": 2.9, "CCSD(T) on a cluster": 2.0, "HSE06-D3(BJ)": 3.0, "rev-vdW-DF2": 3.7, "RPBE": 3.3, "ωB97M-V": 2.0}, "spread_in_decades": 1.7}]}]}, "states": {"about": "All of these are r²SCAN+rVV10's, unless a key names another method. An atom's number is its place in the cell, and a bonded neighbour is any atom within about 1.3 times the sum of the covalent radii, which at a saddle can be a mere contact. Energies count from the surface before the step, with any arriving gas far away. An imaginary wavenumber is from DFT's curvature along a direction that the optimiser's model gave, so its size is a lower limit. Stiff vibrations are the harmonic ones above 1300 cm⁻¹, of the atoms around the reacting bonds alone. Bader's charges are left out where their basins were doubtful, and on a slab with covalent bonds between like atoms, where their signs can mislead. Löwdin's are on another scale, and are too positive by the electrons that their orbitals miss, as their mean shows. A slab's gap and edges are those of the whole thin slab at its k-points, surface states and underside included, so they aren't the material's own. Those points omit Γ, so they can overstate even the slab's gap, and serve only to compare states. Where a molecule has no bound empty level, its LUMO is a state of its box. The dipole is the whole cell's, and is positive where its positive end is on top.", "in_order": [{"state": "the surface before the step", "is": "a minimum", "energy_eV": 0.0, "lengths_Å": {"C161–H159": 3.46, "Si160–C161": 1.87, "Ge12–H159": 1.54}, "stiff_vibrations_per_cm": [1450, 1453, 2053, 2186, 2191, 3027, 3110, 3112], "bonded_neighbours_Å": {"Ge12": "H159 1.54, Si24 2.39, Si28 2.39, Ge11 2.50", "H159": "Ge12 1.54", "Si160": "H166 1.49, H165 1.49, C161 1.87, Ge11 2.38", "C161": "H163 1.09, H164 1.09, H162 1.09, Si160 1.87"}, "loewdin_charges_e": {"Ge12": 0.05, "H159": -0.02, "Si160": 0.63, "C161": -0.75, "mean of all atoms": 0.04}, "gap_eV": {"r²SCAN+rVV10": 1.99, "HSE06-D3(BJ)": 2.44}, "band_edges_from_the_vacuum_eV": {"r²SCAN+rVV10": {"highest_filled": -5.24, "lowest_empty": -3.25}, "HSE06-D3(BJ)": {"highest_filled": -5.49, "lowest_empty": -3.05}}, "dipole_e_Å": 0.38}, {"state": "the path's start", "is": "a minimum", "energy_eV": -0.01, "lengths_Å": {"C161–H159": 3.54, "Si160–C161": 1.87, "Ge12–H159": 1.54}}, {"state": "the saddle", "is": "a saddle", "energy_eV": 2.55, "lengths_Å": {"C161–H159": 1.24, "Si160–C161": 2.13, "Ge12–H159": 2.1}, "angles_deg": {"Si160–C161–H159": 70, "Ge12–H159–C161": 160}, "imaginary_wavenumber_per_cm": 575, "bonded_neighbours_Å": {"Ge12": "Si24 2.42, Si28 2.43, Ge11 2.53", "H159": "C161 1.24", "Si160": "H166 1.48, H165 1.49, C161 2.13, Ge11 2.36", "C161": "H164 1.09, H163 1.09, H162 1.11, H159 1.24, Si160 2.13"}, "loewdin_charges_e": {"Ge12": -0.26, "H159": 0.21, "Si160": 0.63, "C161": -0.68, "mean of all atoms": 0.04}, "gap_eV": {"r²SCAN+rVV10": 1.83, "HSE06-D3(BJ)": 2.22}, "dipole_e_Å": 0.86}, {"state": "the path's end", "is": "a minimum", "energy_eV": 1.72, "lengths_Å": {"C161–H159": 1.09, "Si160–C161": 4.17, "Ge12–H159": 3.86}, "bonded_neighbours_Å": {"Ge12": "Si28 2.46, Si24 2.47, Ge11 2.47", "H159": "C161 1.09", "Si160": "H166 1.48, H165 1.48, Ge11 2.28, Si23 2.41", "C161": "H159 1.09, H163 1.09, H162 1.09, H164 1.09"}, "loewdin_charges_e": {"Ge12": -0.16, "H159": 0.21, "Si160": 0.36, "C161": -0.64, "mean of all atoms": 0.04}, "gap_eV": {"r²SCAN+rVV10": 1.34, "HSE06-D3(BJ)": 1.76}, "dipole_e_Å": 0.25, "other_bonds_since_the_reactants": "Si23–Si160 formed"}, {"state": "the surface after the step", "is": "a minimum", "stiff_vibrations_per_cm": [2211, 2240], "bonded_neighbours_Å": {"Ge12": "Si28 2.46, Si24 2.47, Ge11 2.47", "Si160": "H166 1.48, H165 1.48, Ge11 2.28, Si23 2.42"}, "loewdin_charges_e": {"Ge12": -0.16, "Si160": 0.37, "mean of all atoms": 0.04}, "gap_eV": {"r²SCAN+rVV10": 1.33, "HSE06-D3(BJ)": 1.75}, "band_edges_from_the_vacuum_eV": {"r²SCAN+rVV10": {"highest_filled": -5.22, "lowest_empty": -3.89}, "HSE06-D3(BJ)": {"highest_filled": -5.42, "lowest_empty": -3.67}}, "dipole_e_Å": 0.21, "other_bonds_since_the_reactants": "Si23–Si160 formed"}, {"state": "the leaving gas", "is": "a molecule of CH₄", "lengths_Å": {"C161–H159": 1.09}, "bonded_neighbours_Å": {"H159": "C161 1.09", "C161": "H163 1.09, H159 1.09, H164 1.09, H162 1.09"}, "loewdin_charges_e": {"H159": 0.21, "C161": -0.65, "mean of all atoms": 0.04}, "homo_lumo_gap_eV": {"r²SCAN+rVV10": 9.74, "HSE06-D3(BJ)": 10.18}}]}, "structures": {"about": "Positions in Å of the reacting groups and the atoms that hold them, with the vacuum along +z. The slab is periodic in its plane, so two bonded atoms may be printed a cell apart. The minima and saddles are r²SCAN+rVV10's.", "the path's start": "Ge11 8.35 7.69 15.07; Ge12 10.84 7.69 15.02; Si23 7.79 5.75 13.77; Si24 11.42 5.74 13.76; Si28 11.43 9.63 13.76; H159 11.42 7.69 16.45; Si160 7.50 7.83 17.28; C161 8.67 8.81 18.36; H162 8.25 8.94 19.37; H163 9.63 8.30 18.45; H164 8.85 9.80 17.94; H165 6.17 8.49 17.21; H166 7.30 6.46 17.82", "the saddle": "Ge11 8.49 7.69 14.89; Ge12 10.99 7.68 15.26; Si23 7.79 5.71 13.75; Si24 11.42 5.79 13.80; Si28 11.42 9.57 13.79; H159 10.14 8.19 17.10; Si160 8.14 7.68 17.22; C161 9.70 8.89 18.04; H162 8.86 8.91 18.76; H163 10.54 8.63 18.68; H164 9.79 9.89 17.63; H165 6.97 8.27 17.93; H166 8.50 6.42 17.92", "the path's end": "Ge11 8.88 7.96 15.13; Ge12 11.32 7.76 15.41; Si23 7.66 5.63 13.82; Si24 11.42 5.85 13.85; Si28 11.49 9.58 13.77; H159 9.28 8.28 18.64; Si160 7.04 6.81 15.83; C161 8.94 9.31 18.57; H162 7.89 9.33 18.26; H163 9.03 9.79 19.54; H164 9.55 9.85 17.85; H165 5.77 7.55 15.62; H166 6.95 5.86 16.96"}, "notes_on_the_results": {"doubts": ["On this path the group's Si atom doesn't bond to the site that has lost its H. So the path's reaction energy, and any reverse barrier, are those of a form that lies well above the lowest product."]}, "run_times": ["relaxations with the learned potential PET-MAD and D3(BJ) (166 atoms): 35 s on 8 vCPUs (AMD EPYC).", "search for the step's paths with the learned potential PET-MAD and D3(BJ) (166 atoms): 4,667 s on 16 vCPUs (AMD EPYC).", "r²SCAN+rVV10 relaxation in our DFT code, with the learned potential PET-MAD choosing the steps, 3 runs (161 to 166 atoms): 84 to 227 s each on 16 vCPUs (AMD EPYC, Intel Xeon).", "r²SCAN+rVV10 single point in our DFT code, with a search for lower electronic states, 7 runs (161 to 166 atoms): 164 to 376 s each on 16 vCPUs (AMD EPYC, Intel Xeon).", "r²SCAN+rVV10 search for saddles and their ends in our DFT code, with the learned potential PET-MAD choosing the steps (166 atoms): 2,948 s on 16 vCPUs (AMD EPYC).", "r²SCAN+rVV10 relaxation of a molecule in our DFT code, with the learned potential PET-MAD choosing the steps (5 atoms): 35 s on 8 vCPUs (AMD EPYC).", "r²SCAN+rVV10 single point of a molecule in our DFT code, with a search for lower electronic states (5 atoms): 39 s on 8 vCPUs (AMD EPYC).", "rev-vdW-DF2 single point of a molecule in our DFT code, with a search for lower electronic states (5 atoms): 21 s on 8 vCPUs (AMD EPYC).", "RPBE single point of a molecule in our DFT code, with a search for lower electronic states (5 atoms): 13 s on 8 vCPUs (AMD EPYC).", "HSE06-D3(BJ) single point of a molecule in our DFT code, with a search for lower electronic states (5 atoms): 24 s on 8 vCPUs (AMD EPYC).", "ωB97M-V single point of a molecule in our DFT code, with a search for lower electronic states (5 atoms): 55 s on 8 vCPUs (AMD EPYC).", "rev-vdW-DF2 single point in our DFT code, with a search for lower electronic states, 2 runs (161 to 166 atoms): 141 to 268 s each on 16 vCPUs (AMD EPYC, Intel Xeon).", "RPBE single point in our DFT code, with a search for lower electronic states, 2 runs (161 to 166 atoms): 57 to 112 s each on 16 vCPUs (AMD EPYC, Intel Xeon).", "HSE06-D3(BJ) single point in our DFT code, with a search for lower electronic states (166 atoms): 27 s on one H200.", "ωB97M-V single point in our DFT code, with a search for lower electronic states (166 atoms): 80 s on one H200.", "rev-vdW-DF2 single points on 3 structures in our DFT code, with a search for lower electronic states (166 atoms): 382 s on 16 vCPUs (AMD EPYC).", "RPBE single points on 3 structures in our DFT code, with a search for lower electronic states (166 atoms): 307 s on 16 vCPUs (AMD EPYC).", "HSE06-D3(BJ) single points on 3 structures in our DFT code, with a search for lower electronic states (166 atoms): 65 s on one H200.", "ωB97M-V single points on 3 structures in our DFT code, with a search for lower electronic states (166 atoms): 234 s on one H200.", "r²SCAN+rVV10 force constants by finite differences in our DFT code, 4 runs (161 to 166 atoms): 797 to 1,465 s each on 16 vCPUs (AMD EPYC).", "r²SCAN+rVV10 force constants by finite differences in our DFT code (5 atoms): 101 s on 8 vCPUs (AMD EPYC).", "search for the lowest product with the learned potential PET-MAD and D3(BJ) (166 atoms): 264 s on 16 vCPUs (AMD EPYC).", "HSE06-D3(BJ) single point in our DFT code, with a search for lower electronic states (161 atoms): 1,280 s on 16 vCPUs (Intel Xeon).", "a run of our DFT code that needed more memory (161 atoms): 885 s on 16 vCPUs (AMD EPYC).", "ωB97M-V single point in our DFT code, with a search for lower electronic states (161 atoms): 1,092 s on 32 vCPUs (AMD EPYC).", "single points of a molecule or a capped cluster in HSE06-D3(BJ), ωB97M-V, r²SCAN+rVV10, in a triple-zeta basis, in our DFT code, 5 runs (5 to 31 atoms): 5 to 85 s each on 8 vCPUs (Intel Xeon).", "CCSD(T) of a molecule or a capped cluster in a triple-zeta basis, with MP2 in a quadruple-zeta one, in our DFT code, 4 runs (26 to 31 atoms): 225 to 482 s each on 32 vCPUs (AMD EPYC, Intel Xeon).", "CCSD(T) of a molecule or a capped cluster in a triple-zeta basis, with MP2 in a quadruple-zeta one, in our DFT code (5 atoms): 5 s on 8 vCPUs (Intel Xeon)."]}